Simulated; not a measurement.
{"formula": "RbTl2LaI6", "space_group": "R3", "property": "electric field gradients and quadrupole couplings", "method": {"name": "r²SCAN+rVV10", "program": "dft", "known_error": "In our tests on 74 crystals, 83 quadrupole couplings of various elements lay typically 10% from the measured ones, and within 25% four times in five, though small ones can be far off."}, "notes": ["The gradients are for atoms at rest. Vzz is the tensor's principal value of largest size. A coupling is the size of eQVzz/h, for the isotope's tabulated quadrupole moment Q (Stone, IAEA, INDC(NDS)-0833, 2021). A site's number counts its element's sites in the structure's order.", "Spin–orbit coupling is left out, which can move the gradients at and beside Tl and I. In our tests it moved some heavy elements' by next to nothing, and Bi's in Bi₂Se₃ by over half.", "We haven't compared a gradient at Tl1 and Tl2 with measurement, so the known error doesn't cover it.", "The remaining notes are on the crystal's structure and ground state.", "Without spin–orbit coupling, the gap in r²SCAN+rVV10 of a halide of Tl or Pb is typically about 10% too narrow.", "With spin–orbit coupling a gap in r²SCAN+rVV10 is usually too narrow, so it needn't be nearer the real one than the gap without."], "values": {"sites": {"Rb": {"Vzz_1e21_V_per_m2": 1.91, "asymmetry": 0.0, "isotope": "87Rb", "quadrupole_coupling_size_MHz": 6.17, "highest_NQR_line_MHz": 3.09}, "Tl1": {"Vzz_1e21_V_per_m2": 1.67, "asymmetry": 0.0}, "Tl2": {"Vzz_1e21_V_per_m2": 2.01, "asymmetry": 0.0}, "La": {"Vzz_1e21_V_per_m2": -0.82, "asymmetry": 0.0, "isotope": "139La", "quadrupole_coupling_size_MHz": 4.08, "highest_NQR_line_MHz": 0.875}, "I1": {"Vzz_1e21_V_per_m2": -8.51, "asymmetry": 0.77, "Vzz_axis": "at 86° to its shortest bond (to La)", "isotope": "127I", "quadrupole_coupling_size_MHz": 142, "highest_NQR_line_MHz": 38.9}, "I2": {"Vzz_1e21_V_per_m2": -9.03, "asymmetry": 0.56, "Vzz_axis": "at 85° to its shortest bond (to La)", "isotope": "127I", "quadrupole_coupling_size_MHz": 150, "highest_NQR_line_MHz": 42.8}}}, "structure": {"cell": {"a": 8.736, "c": 21.96}, "sites": [["Rb", "3a", 0, 0, 0], ["Tl", "3a", 0, 0, 0.202], ["Tl", "3a", 0, 0, 0.7224], ["La", "3a", 0, 0, 0.5184], ["I", "9b", 0.0501, 0.3449, 0.107], ["I", "9b", 0.0644, 0.6931, 0.2768]], "relaxed_in": "r²SCAN+rVV10", "starting_structure": "a calculated one from the Alexandria database"}, "ground_state": {"method": "r²SCAN+rVV10", "program": "dft", "energy_above_hull_meV_per_atom": 77, "magnetic_order": "none"}, "notes_on_the_results": {"notes": ["By Löwdin's projections, I1's p orbital along the axis of Vzz holds 1.86 electrons, and the two across it 1.76 each on average; I2's p orbital along the axis of Vzz holds 1.86 electrons, and the two across it 1.76 each on average. These counts move charge from anions to cations, so they compare only between sites with like neighbours, and to about 0.03 electron. In our tests an imbalance of under 0.2 electron followed the gradient poorly."]}, "run_times": {"this_property": ["r²SCAN+rVV10 single point with electric field gradients (10 atoms, 98 k-points): 69 s on 4 vCPUs (Intel Xeon).", "r²SCAN+rVV10 single point (10 atoms, 98 k-points): 85 s on 4 vCPUs (Intel Xeon).", "Together these used 10 vCPU-minutes."]}}